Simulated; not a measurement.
{"formula": "CoIrO4", "space_group": "Cmmm", "property": "magnetic ground state among collinear orders", "method": {"name": "r²SCAN+U (U = 2.3 eV on Co)", "program": "dft", "known_error": "On oxides and halides with a U in our tests, it told rightly whether a magnet has a net moment or is an antiferromagnet in 158 of 184, missed measured ordered moments by 0.3 μB on average, and gave an order to 10 of 11 that really have none. Its competing phases and elements may have used any of our builds. Put on one zero, their energies agreed within 0.13 meV per atom in nine of ten, but about one magnetic run in fifty ended in another state."}, "notes": ["The moments are spins alone, and a site's is that within a sphere whose radius is about 0.4 of its atom's shortest bond. That holds only a third to three quarters of a 4d or 5d ion's spin.", "A label such as O1 counts that element's sites, in the structure's order.", "The values with spin–orbit coupling rest on a further run, with no atom moved and the spins started along c. All the others leave it out.", "Moments that are too large can reverse the polarisation's sign, as they do in iron.", "The magnetic orders were compared without spin–orbit coupling, which is strong on Ir, and can change which is lowest."], "caution": "Some of these results are doubtful; see the notes after them.", "structure": {"cell": {"a": 6.246, "b": 6.443, "c": 3.107}, "sites": [["Co", "2a", 0, 0, 0], ["Ir", "2c", 0.5, 0, 0.5], ["O", "4h", 0.2042, 0, 0.5], ["O", "4i", 0, 0.3091, 0]], "relaxed_in": "r²SCAN+U (U = 2.3 eV on Co)", "starting_structure": "a calculated one, made by putting other elements into a structure from the Materials Project or the Crystallography Open Database and relaxing it with the learned potential PET-OMat"}, "values": {"magnetic_order": "ferrimagnetic", "kind_of_order_is_decided_in_this_method": false, "net_moment_μB_per_formula_unit": 1.92, "magnetisation_T": 0.36, "site_moments_μB": {"Co": 2.47, "Ir": -0.35, "O1": -0.08}, "spin_polarisation_at_fermi_level_percent": -58, "with_spin_orbit": {"sizes_of_spin_moments_μB": {"Co": 2.47, "Ir": 0.3}, "net_spin_moment_μB_per_formula_unit": 2.06}, "without_it_on_the_same_k_points": {"sizes_of_spin_moments_μB": {"Co": 2.48, "Ir": 0.36}, "net_spin_moment_μB_per_formula_unit": 1.91}, "list_of_orders": [{"order": "spins opposed in half of the Co–Co pairs at 3.11 Å and all at 4.49 Å (0.4 μB on only half of the Ir)", "energy_meV_per_magnetic_atom": -84}, {"order": "spins opposed in all of the Co–Co pairs at 3.11 Å and all at 4.49 Å (0.2 μB on Ir)", "energy_meV_per_magnetic_atom": -28}, {"order": "spins opposed in all of the Co–Co pairs at 3.11 Å and none at 4.49 Å (0.2 μB on Ir)", "energy_meV_per_magnetic_atom": -22}, {"order": "spins opposed in none of the Co–Co pairs at 3.11 Å and all at 4.49 Å (0.6 μB on Ir)", "energy_meV_per_magnetic_atom": -10.5}, {"order": "parallel spins on Co with Ir opposed (0.6 μB on Ir)", "energy_meV_per_magnetic_atom": 0}]}, "ground_state": {"method": "r²SCAN+U", "program": "dft", "energy_above_hull_meV_per_atom": 15}, "notes_on_the_results": {"notes": ["By their coarse meshes of k-points, the list's energies can be several meV off.", "The polarisation is averaged over about 0.1 eV, and is negative since it favours the minority spin.", "The crystal lies 15 meV per atom above another structure of this formula, one from Alexandria in space group I4_1md.", "The magnetic order is undecided, since the states that were compared may fill their orbitals differently. The values are for the one that ends lowest.", "This is the lowest state found from 24 collinear starts. The list's distances and energies, per Co, are from rougher runs with fewer k-points, on one structure close to the final one. With the two compared states relaxed and with the full k-points, the best other state whose large spins aren't parallel (spins opposed in half of the pairs at 3.11 Å and none at 4.49 Å) lies 79 meV per Co higher. The list leaves out further states, from +34 up.", "The list has an opposed order 84 meV per Co below parallel spins, and no final run has, so they probably reached different fillings of the orbitals. So the order is in doubt, and the final runs' difference needn't be a coupling of the spins.", "The electrons with a U may settle in several states, and this is the lowest that a search found in this cell.", "The crystal comes out as a metal with its U, which suits insulators: a U favours moments, and an order of charges or orbitals that would open a gap can be missed."]}}